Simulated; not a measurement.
{"property": "adsorption energy", "adsorbate": "RuCp2", "adsorbate_name": "bis(cyclopentadienyl)ruthenium", "adsorbate_formula": "C10H10Ru", "surface": "bare TiN(100)", "series": ["Adsorption of compounds of Ru on bare TiN(100), changing the ligands", "Adsorption of the compounds MCp2 on bare TiN(100), changing the central atom M", "Adsorption of RuCp2 on the bare (100) faces of cubic nitrides and carbides, changing the compound", "Adsorption of RuCp2 on the metals, nitrides and oxides that meet in selective deposition, changing the surface"], "definition": "The energy of the slab with one adsorbate, less those of the relaxed clean slab and the free adsorbate, so that a negative one means binding. It has no zero-point, thermal or spin–orbit term.", "method": "Plane-wave PAW DFT, with a dipole correction and Gaussian smearing of 0.2 eV, extrapolated to none. r²SCAN+rVV10 relaxed the slabs at a cutoff of 570 eV with a shifted 2×2 mesh, and their energies are single points with a Γ-centred 3×3 mesh. rev-vdW-DF2 and vdW-DF2 each relaxed the lowest structure and its references again, with no search of its own (so a looser form may be lower in it) and with the slab scaled to its own lattice, at 510 eV (570 for vdW-DF2). The free adsorbate is in a box, at Γ with 0.01 eV of smearing, relaxed from a conformer that the learned potential OrbMol chose. The DFT code's cutoffs are the middle of a smooth edge, and its single points have its search for lower electronic states. The slab's runs have no spin, and that with the adsorbate was tested for a magnetic state.", "slab": "The slab was cut from the bulk crystal, with 4 atomic layers. The lowest 2 are held at the bulk's places. Its cell has 52 Ti and 52 N, and one adsorbate on one side, which is 0.86 per nm².", "search": "The learned potential PET-MAD with D3 and another learned potential proposed poses from 240 starts and 48 further moves. DFT took a few steps in 14 trials, and went on to relax 4. The search was for the whole molecule, and didn't look for its reactions, whose products may lie much lower. A further search with PET-MAD, from 80 more starts, let the molecule's ligands slip on its metal, and DFT's trials include its best whole poses. Starts were put in contact, so a barrier may lie between the gas and a structure here.", "known_errors": "Against 5 measured energies of small molecules on RuO₂, IrO₂ and TiN, r²SCAN+rVV10 failed our check. It missed them by 0.47 eV on average (41% of their mean), mostly binding too strongly. The other methods' errors in the energies were 31% in rev-vdW-DF2, 17% in vdW-DF2 and 36% in RPBE. None of those adsorbates had Ru. Against the RPA on its own structures, on Cu, Ru, Mo and TiN, r²SCAN+rVV10 bound molecules more strongly by 0.42 eV on average (44%, in 38 cases), and atoms and radicals by 0.45 eV (12%, in 17). rev-vdW-DF2 did so by 21% and 13%. In 70 random cases, two searches that were at least as thorough as this one differed by over 0.05 eV in five (by up to 1.2 eV, or about 50%), and in a sixth only one of them found a minimum with the molecule whole. So a lower structure is missed in a few per cent or more. In 25 cases, 1.3 to 2 times the area moved the energy by 0.02 eV on average (1%), and 0.19 at most. On ten metallic faces two more held layers moved CO's and O's energies by 0.06 eV on average (2%), and by 0.13 at most. ", "adsorption_energy_eV": {"r²SCAN+rVV10": -0.74, "rev-vdW-DF2": -0.58, "vdW-DF2": -0.5}, "agreement": "The 3 functionals agree on the sign. They span 0.24 eV, or 32% of r²SCAN+rVV10's value.", "log10_of_the_desorption_rate_per_s": {"about": "Only an estimate, which takes the binding energy for the barrier. Its prefactor of 1e16 per second is assumed, and could be off by two or three powers of ten. Each 0.1 eV of error in the energy is about another, and r²SCAN+rVV10 mostly binds too strongly, so the true rate is probably higher, and may lie outside the range. A reaction may come first.", "150 °C": {"r²SCAN+rVV10": 7, "range_over_the_functionals": [7, 10]}, "300 °C": {"r²SCAN+rVV10": 9, "range_over_the_functionals": [9, 12]}}, "in_r²SCAN+rVV10": {"geometry": {"about": "A bond here is a distance within 0.4 Å of the sum of two covalent radii, or 0.3 Å with H, and a partial one within about 0.7 Å.", "binding": "Its C is near enough to the surface's Ti for a long or partial bond.", "bonds_to_the_surface": {"adsorbate C (which had bonds to 2 C, 1 H and 1 Ru) to surface Ti (which had 5 N among its neighbours)": {"ang": [3.03], "bond_index_ICOBI": [0.03]}}, "height_of_its_lowest_C_over_the_outermost_N_and_Ti_ang": 2.9, "largest_move_in_the_slab_but_for_H_ang": {"N": 0.06}, "shortest_distance_to_its_periodic_images_ang": 6.46}, "parts_of_the_energy_eV": {"straining_the_slab": 0.03, "straining_the_adsorbate": 0.0, "between_its_periodic_images_without_the_slab": 0.0, "joining_the_two_in_those_shapes": -0.77}, "rVV10's_term_within_the_whole_eV": -0.48, "bader_charges_e": {"net_on_the_adsorbate's_atoms": -0.04, "at_its_closest_bonds_before_and_after": {"adsorbate C (which had bonds to 2 C, 1 H and 1 Ru)": [-0.11, -0.15], "surface Ti (which had 5 N among its neighbours)": [1.84, 1.84]}}, "dipole_of_the_free_adsorbate_debye": 0.0, "work_function_clean_and_covered_eV": [2.78, 2.41], "d_band_centre_of_the_clean_site_from_the_fermi_level_eV": {"Ti": 0.83}, "structure": {"about": "In Å, from the slab's nearest atom, with z along the outward normal.", "cell_ang": [[10.77, 0.0, 0.0], [0.0, 10.77, 0.0], [0.0, 0.0, 27.0]], "adsorbate": ["Ru 1.65 0.41 4.87", "C 0.97 1.50 6.63", "C 2.37 1.23 6.76", "C 2.55 -0.18 6.76", "C 1.26 -0.79 6.64", "C 0.29 0.25 6.56", "H 0.51 2.48 6.60", "H 3.15 1.97 6.83", "H 3.49 -0.70 6.85", "H 1.06 -1.85 6.62", "H -0.78 0.11 6.46", "C 2.69 1.26 3.15", "C 1.29 1.51 3.03", "C 0.62 0.25 2.96", "C 1.61 -0.78 3.05", "C 2.89 -0.15 3.17", "H 3.46 2.02 3.21", "H 0.81 2.48 2.99", "H -0.45 0.10 2.88", "H 1.42 -1.84 3.02", "H 3.84 -0.66 3.24"], "nearest_atoms_of_the_slab": ["Ti 0.00 0.00 0.00", "N 0.41 -2.08 0.14", "Ti 1.65 2.48 -0.01", "N -0.43 2.07 0.13", "N 3.72 2.90 0.14", "Ti 2.48 -1.65 -0.01", "N -2.08 -0.42 0.15", "N 4.55 -1.24 0.14", "N 2.07 0.41 0.08", "Ti 4.13 0.83 -0.01", "N 1.23 4.56 0.15", "N 2.89 -3.73 0.15", "Ti -0.84 4.14 -0.01", "Ti 0.82 -4.14 -0.01", "Ti -2.49 1.66 -0.01"]}}, "as_the_other_functionals_relaxed_it": {"rev-vdW-DF2": {"lattice_longer_by_percent": 0.1, "distance_from_its_C_to_Ti_ang": 3.04}, "vdW-DF2": {"lattice_longer_by_percent": 2.5, "binding": "No atom of it is within bonding distance of the surface, and it has no ordinary hydrogen bond.", "distance_from_its_C_to_Ti_ang": 3.3}}, "orbital_levels_from_the_vacuum_eV": {"about": "An empty level within 1.2 eV of the vacuum is left out.", "r²SCAN+rVV10": {"free_adsorbate": {"highest_filled": -4.82}}}, "runs_below": "They are those on the slab with its adsorbate, and any that ran out of memory. The references' had like inputs, and are left out with their warnings. The first steps were stopped after six on purpose, which the DFT code can call a failure.", "run_times": ["relaxations with a learned potential, and not DFT (125 atoms): 44 s on one shared H100.", "search for poses with the learned potential PET-MAD-S 1.6.0 and D3, 2 runs (125 atoms): 1,636 to 1,644 s each on 16 vCPUs (AMD EPYC).", "r²SCAN+rVV10 first steps from several poses in the DFT code, 4 runs (125 atoms): 614 to 1,771 s each on 8 vCPUs (AMD EPYC).", "r²SCAN+rVV10 relaxation, 4 runs (125 atoms): 128 to 799 s each on 8 vCPUs (AMD EPYC).", "r²SCAN+rVV10 single point (125 atoms): 1,141 s on 16 vCPUs (AMD EPYC).", "run in the DFT code that needed more memory: 362 s on 8 vCPUs (AMD EPYC).", "rev-vdW-DF2 relaxation (125 atoms): 278 s on 8 vCPUs (AMD EPYC).", "rev-vdW-DF2 single point (125 atoms): 86 s on 16 vCPUs (AMD EPYC).", "vdW-DF2 relaxation (125 atoms): 474 s on 8 vCPUs (AMD EPYC).", "vdW-DF2 single point (125 atoms): 128 s on 16 vCPUs (AMD EPYC)."]}